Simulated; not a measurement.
{"formula": "Bi2Ga4O9", "space_group": "Pbam", "property": "Seebeck coefficient against doping and temperature", "of": {"carriers": "electrons"}, "method": {"name": "Boltzmann equation at a constant relaxation time, on HSE06's bands with spin–orbit coupling, as our own script fitted them to its levels and r²SCAN's", "program": "The DFT code and BoltzTraP2 26.3.1"}, "notes": ["BoltzTraP2 interpolated the bands from 269 k-points that symmetry leaves distinct, and misses further points near the edges by about 1 meV.", "Each mass is that of one parabolic band with as many electrons and the same conductivity or Seebeck coefficient.", "The values without an axis are for grains of all orientations side by side.", "While one sign of carrier conducts, the coefficient depends on how the relaxation time changes with energy, and not on its length. The second set of values has scattering in proportion to the density of states, which in doped crystals missed measurements by more, nearly always falling short, and sometimes had the wrong sign.", "Doping only moves the Fermi level in the static crystal's bands, which is crude at 10²¹ per cm³. Phonon drag and polarons are left out, and whether the crystal can be so doped or so heated isn't calculated.", "The remaining notes are on the crystal's structure and ground state.", "With spin–orbit coupling a gap in r²SCAN is usually too narrow, so it needn't be nearer the real one than the gap without."], "caution": "Some of these results are doubtful; see the notes after them.", "structure": {"cell": {"a": 7.965, "b": 8.311, "c": 5.906}, "sites": [["Bi", "4g", 0.1748, 0.3297, 0], ["Ga", "4e", 0, 0, 0.2582], ["Ga", "4h", 0.1493, 0.6632, 0.5], ["O", "2d", 0, 0.5, 0.5], ["O", "4g", 0.1473, 0.0685, 0], ["O", "4h", 0.1321, 0.0926, 0.5], ["O", "8i", 0.1301, 0.7929, 0.2433]], "relaxed_in": "r²SCAN", "starting_structure": "a measured one from the Crystallography Open Database"}, "values": {"net_doping_per_cm3": [1e+18, 1e+19, 1e+20, 1e+21], "seebeck_coefficient_microvolt_per_K": {"300 K": [-461, -267, -104, -30], "600 K": [-562, -365, -184, -62], "900 K": [-626, -428, -239, -89]}, "seebeck_coefficient_with_scattering_by_density_of_states_microvolt_per_K": {"300 K": [-407, -216, -61, -3], "600 K": [-494, -298, -114, -11], "900 K": [-548, -350, -160, -25]}, "seebeck_coefficient_by_axis_microvolt_per_K": {"a": {"300 K": [-463, -269, -106, -42], "600 K": [-567, -371, -191, -77], "900 K": [-637, -440, -252, -104]}, "b": {"300 K": [-463, -269, -109, -34], "600 K": [-577, -380, -203, -68], "900 K": [-644, -447, -257, -92]}, "c": {"300 K": [-459, -265, -99, 4], "600 K": [-548, -350, -165, -16], "900 K": [-597, -400, -207, -45]}}, "conductivity_over_relaxation_time_1e18_per_ohm_m_s": {"300 K": [0.038, 0.38, 3.6, 23], "600 K": [0.035, 0.35, 3.3, 22], "900 K": [0.03, 0.3, 2.9, 20]}, "conductivity_over_relaxation_time_by_axis_1e18_per_ohm_m_s": {"a": {"300 K": [0.054, 0.54, 5.2, 39], "600 K": [0.051, 0.5, 4.8, 37], "900 K": [0.046, 0.45, 4.4, 35]}, "b": {"300 K": [0.018, 0.18, 1.7, 16], "600 K": [0.017, 0.17, 1.7, 15], "900 K": [0.016, 0.16, 1.6, 13]}, "c": {"300 K": [0.043, 0.43, 3.9, 16], "600 K": [0.037, 0.37, 3.4, 14], "900 K": [0.029, 0.29, 2.6, 13]}}, "fermi_level_above_the_conduction_band_bottom_eV": {"300 K": [-0.07, -0.01, 0.09, 0.32], "600 K": [-0.21, -0.08, 0.06, 0.31], "900 K": [-0.37, -0.19, 0.01, 0.28]}, "conductivity_mass_in_electron_masses": {"300 K": [0.73, 0.74, 0.78, 1.2], "600 K": [0.81, 0.81, 0.85, 1.3], "900 K": [0.93, 0.93, 0.98, 1.4]}, "seebeck_mass_in_electron_masses": {"300 K": [0.78, 0.78, 0.81, 1.0], "600 K": [0.85, 0.85, 0.9, 1.1], "900 K": [0.93, 0.93, 0.96, 1.0]}, "highest_power_factor_over_relaxation_time_1e10_W_per_m_K2_s": {"300 K": 4.1, "600 K": 12, "900 K": 20}, "doping_at_that_power_factor_per_cm3": {"300 K": 4e+20, "600 K": 3e+20, "900 K": 4e+20}, "seebeck_coefficient_at_that_power_factor_microvolt_per_K": {"300 K": -60, "600 K": -123, "900 K": -150}, "with_a_coefficient_of_at_least_100_microvolt_per_K": {"highest_power_factor_over_relaxation_time_1e10_W_per_m_K2_s": {"300 K": 4.0}, "doping_at_that_power_factor_per_cm3": {"300 K": 7e+19}, "seebeck_coefficient_at_that_power_factor_microvolt_per_K": {"300 K": -128}}, "gap_of_these_bands_eV": 4.08}, "ground_state": {"method": "r²SCAN", "program": "dft", "energy_above_hull_meV_per_atom": 0, "magnetic_order": "none"}, "notes_on_the_results": {"notes": ["The bands are r²SCAN's, corrected by a fit to HSE06's own levels at 48 k-points. Near the edges the fit misses a point that is left out of it by about 16 meV, on average.", "The bands have a gap of 4.08 eV, against a gap of 3.28 eV in r²SCAN with spin–orbit coupling.", "Within 0.3 eV of their bottom, the conduction bands have minima at the zone-boundary point k = (0, 0, 0.5) (one valley) and at Γ (one valley, 0.17 eV higher). Here k is in the reciprocal axes of the conventional cell. Near the valence band's top the fit misses one of HSE06's own levels by 86 meV. Valleys with a barrier of under 15 meV between them count as one.", "The highest power factor is sought among the dopings of 10¹⁷ to 10²¹ per cm³ that give the coefficient the carriers' own sign, and leave the Fermi level within 0.5 eV of the gap. At 300 K its coefficient is under 100 μV/K in size, so the carriers' own conduction of heat would leave a poor thermoelectric.", "The remaining notes are on the crystal's structure and ground state.", "The ground state's band edges weren't searched for again with spin–orbit coupling, so its gap with that may be too wide.", "Without spin–orbit coupling, a wide gap in r²SCAN of an oxide of Bi is typically within about 10% of the measured edge of absorption."], "on_the_method": {"known_error": "In our only tests with gaps over 1 eV in r²SCAN, on three oxides and TiCoSb, whose gaps reach 2.2 eV, it fell short of all 14 measured coefficients, typically by a third."}}, "run_times": {"this_property": ["r²SCAN+SOC single point with band energies, 9 runs (30 atoms, 24 k-points): from 23 s (bands at 6 k-points) to 65 s (bands at 43 k-points) on 16 vCPUs (AMD EPYC), summing to 7.3 min.", "Gaussian-process model of a hybrid's correction to the bands, 4 runs: 2 to 4 s each on 4 vCPUs (Intel Xeon), summing to 10 s.", "HSE06+SOC single point with band energies, 7 runs (30 atoms, 12 k-points, bands at 6 k-points, light settings): 92 s to 2.5 min each on 32 vCPUs (AMD EPYC), summing to 15 min.", "BoltzTraP2, band interpolation and Boltzmann transport (30 atoms, 21 bands, 269 irreducible k-points): 6 s on 4 vCPUs (Intel Xeon).", "BoltzTraP2, band interpolation and search for valleys (30 atoms, 21 bands, 269 irreducible k-points): 2 s on 4 vCPUs (Intel Xeon).", "Together these used 9.8 vCPU-hours."]}}